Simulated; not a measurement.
{"formula": "C12H10Cu3I3N6", "space_group": "P-1", "property": "orbital make-up of the electronic states", "method": {"name": "r²SCAN+rVV10, with Löwdin's projections of the states", "program": "our DFT code", "known_error": "In our tests on 61 crystals, our DFT code and VASP agreed within 0.05 eV on a centre and 1 point on a share nine times in ten, but another choice of orbitals often changes a share by 10 to 60% of itself, and typically moves a centre by 0.1 eV, or by 0.3 for an early metal's d and 0.7 for a metal's p."}, "notes": ["Our DFT code projects the states on free atoms' orbitals, made orthogonal by Löwdin's method, and our own script averages over energy, so counts and shares are approximate.", "A shell's centre is the mean energy of the middle 80% of its filled states, over all its element's atoms, and its marks are the means around their 10% and 90% points. Its count includes its share of the bonds, so a formally empty shell has one too.", "Energies are from the valence-band top, and states are counted down to −12 eV. A shell may have gaps between its marks, so its centre is a mean and needn't be a level. Weight in a distant band can pull a mark far out, and the centre too.", "The shares of the highest filled and the lowest empty state are means over any states that are degenerate with them. Those within 0.3 eV can differ, since a flatter band nearby can outweigh that state.", "The rest of the states lies in shells that aren't named, such as most elements' outer s, or in no orbital, as between the atoms. Most metals' empty p shells aren't projected on, so their neighbours' counts and shares take in part of that weight.", "These states are calculated without spin–orbit coupling, which would split I 5p.", "The remaining notes are on the crystal's structure and ground state.", "r²SCAN binds monovalent Cu in halides too weakly against divalent Cu and the metal, by 0.3 to 0.5 eV for each Cu atom in our tests against measurement. So it makes the real CuCl, CuBr and CuI unstable, and halides with less Cu too stable.", "r²SCAN+rVV10 puts Cu's and Ag's filled d levels too high, so such a compound's gap is typically 0.6 to 1.1 eV too narrow, and can close."], "caution": "Some of these results are doubtful; see the notes after them.", "values": {"filled_shells": {"Cu 3d": {"electrons_per_atom": 9.8, "centre_eV": -1.25, "lower_mark_eV": -3.2, "upper_mark_eV": -0.3}, "C 2p": {"electrons_per_atom": 2.4, "centre_eV": -6.3, "lower_mark_eV": -9.6, "upper_mark_eV": -2.9}, "N 2p": {"electrons_per_atom": 3.2, "centre_eV": -6.25, "lower_mark_eV": -10.4, "upper_mark_eV": -3.0}, "H 1s": {"electrons_per_atom": 0.6, "centre_eV": -7.39, "lower_mark_eV": -10.1, "upper_mark_eV": -4.7}, "I 5p": {"electrons_per_atom": 5.5, "centre_eV": -2.64, "lower_mark_eV": -4.2, "upper_mark_eV": -0.5}}, "shares_within_0.3_eV_of_the_valence_band_top_percent": {"Cu 3d": 62, "I 5p": 27, "N 2p": 4, "C 2p": 3, "the rest": 4}, "shares_within_0.3_eV_of_the_conduction_band_bottom_percent": {"C 2p": 69, "N 2p": 21, "Cu 3d": 2, "I 5p": 1, "H 1s": 1, "the rest": 6}, "shares_of_the_highest_filled_state_percent": {"Cu 3d": 58, "I 5p": 29, "N 2p": 5, "C 2p": 3, "the rest": 4}, "shares_of_the_lowest_empty_state_percent": {"C 2p": 63, "N 2p": 23, "Cu 3d": 4, "H 1s": 1, "I 5p": 1, "the rest": 8}}, "structure": {"cell": {"a": 7.328, "b": 7.7, "c": 15.88, "alpha": 78.82, "beta": 88.84, "gamma": 89.67}, "sites": [["Cu", "2i", 0.1648, 0.2715, 0.1752], ["Cu", "2i", 0.1799, 0.4272, 0.3751], ["Cu", "2i", 0.2661, 0.9914, 0.2706], ["C", "2i", 0.1305, 0.3803, 0.7115], ["C", "2i", 0.155, 0.4891, 0.8281], ["C", "2i", 0.1586, 0.2776, 0.6446], ["C", "2i", 0.1624, 0.3699, 0.56], ["C", "2i", 0.1758, 0.0937, 0.6599], ["C", "2i", 0.1939, 0.3962, 0.9855], ["C", "2i", 0.1949, 0.0113, 0.59], ["C", "2i", 0.1962, 0.1127, 0.508], ["C", "2i", 0.2153, 0.5224, 0.9105], ["C", "2i", 0.2908, 0.6861, 0.9151], ["C", "2i", 0.321, 0.5817, 0.0656], ["C", "2i", 0.3473, 0.7143, 0.9939], ["N", "2i", 0.015, 0.5145, 0.7068], ["N", "2i", 0.0298, 0.5827, 0.7804], ["N", "2i", 0.1802, 0.2903, 0.4925], ["N", "2i", 0.2197, 0.3609, 0.7874], ["N", "2i", 0.2431, 0.426, 0.0622], ["N", "2i", 0.3565, 0.2408, 0.8193], ["H", "2i", 0.1323, 0.2684, 0.9849], ["H", "2i", 0.1547, 0.5134, 0.5459], ["H", "2i", 0.1709, 0.0161, 0.7245], ["H", "2i", 0.2086, 0.8689, 0.5986], ["H", "2i", 0.212, 0.0519, 0.4522], ["H", "2i", 0.3084, 0.7854, 0.8572], ["H", "2i", 0.2961, 0.1202, 0.8385], ["H", "2i", 0.3631, 0.5996, 0.1284], ["H", "2i", 0.4109, 0.8371, 1.0008], ["H", "2i", 0.448, 0.2349, 0.7703], ["I", "2i", 0.1049, 0.9666, 0.133], ["I", "2i", 0.3415, 0.7308, 0.3868], ["I", "2i", 0.4312, 0.2758, 0.287]], "relaxed_in": "r²SCAN+rVV10", "starting_structure": "a measured one from the Crystallography Open Database"}, "ground_state": {"method": "r²SCAN+rVV10", "program": "our DFT code", "energy_above_hull_meV_per_atom": 238, "magnetic_order": "none"}, "notes_on_the_results": {"notes": ["What a shell has below the lowest energy that is counted, as in the 2s bands of N, O and F, is left out, so its count can be short. That limit may run through a band here, so the marks and centres of N 2p and H 1s may depend on it.", "The remaining notes are on the crystal's structure and ground state.", "Its volume ends 6% smaller than in the measured structure from which it began. The calculation leaves out thermal and zero-point expansion."]}, "run_times": {"this_property": ["Our DFT code, r²SCAN+rVV10 single point with density of states (68 atoms, 48 k-points, 256-point k-mesh for the density of states): 11 min on 16 vCPUs (AMD EPYC)."]}}